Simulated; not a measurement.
{"formula": "Sr2MnHfO6", "space_group": "C2/m", "property": "orbital make-up of the electronic states", "method": {"name": "r²SCAN+U (U = 1.7 eV on Mn), with Löwdin's projections of the states", "program": "our DFT code", "known_error": "In our tests on eleven compounds of Cr to Ni, VASP's U, which acts on other orbitals than our DFT code's, gave the d states 1 to 9 points more of the valence edge, in one made the lowest empty state another band's, and moved the d states' centre up by up to 0.4 eV and the anion's p down by up to 0.6 in the five where those were compared, while another choice of orbitals often changes a share by 10 to 60% of itself."}, "notes": ["Our DFT code projects the states on free atoms' orbitals, made orthogonal by Löwdin's method, and our own script averages over energy, so counts and shares are approximate.", "A shell's centre is the mean energy of the middle 80% of its filled states, over all its element's atoms, and its marks are the means around their 10% and 90% points. Its count includes its share of the bonds, so a formally empty shell has one too.", "What a shell has below the lowest energy that is counted, as in the 2s bands of N, O and F, is left out, so its count can be short.", "Energies are from the valence-band top, and states are counted down to −12 eV. A shell may have gaps between its marks, so its centre is a mean and needn't be a level. Weight in a distant band can pull a mark far out, and the centre too.", "The U lowers the filled states of the shell that it acts on and raises the empty ones, so these figures depend on its size.", "The shares of the highest filled and the lowest empty state are means over any states that are degenerate with them. Those within 0.3 eV can differ, since a flatter band nearby can outweigh that state.", "The rest of the states lies in shells that aren't named, such as most elements' outer s, or in no orbital, as between the atoms. Most metals' empty p shells aren't projected on, so their neighbours' counts and shares take in part of that weight.", "The empty d shell of Sr is projected on for the shares, and not for the counts.", "The d shell of Sr is wide enough to take in part of the neighbours' states, so its weight in the filled states can be too high.", "These states are calculated without spin–orbit coupling, which would split Hf 5d.", "The remaining notes are on the crystal's structure and ground state.", "In our tests on oxides, the gap in r²SCAN with a U missed measured ones by 0.5 eV on average, and was about as often too wide as too narrow.", "r²SCAN+U can choose the wrong magnetic order, or give one to a crystal that really has none."], "caution": "The crystal's structure or ground state is in some doubt; see the notes after the results.", "structure": {"cell": {"a": 9.652, "b": 5.572, "c": 5.593, "beta": 125.35}, "sites": [["Sr", "4i", 0.2505, 0, 0.7516], ["Mn", "2a", 0, 0, 0], ["Hf", "2d", 0, 0.5, 0.5], ["O", "4i", 0.2402, 0, 0.2764], ["O", "8j", 0.0186, 0.2406, 0.7786]], "relaxed_in": "r²SCAN+U (U = 1.7 eV on Mn)", "starting_structure": "a calculated one from the Alexandria database"}, "values": {"filled_shells": {"Mn 3d": {"electrons_per_atom": 4.8, "centre_eV": -3.86, "lower_mark_eV": -5.0, "upper_mark_eV": -1.0}, "Hf 5d": {"electrons_per_atom": 1.8, "centre_eV": -3.14, "lower_mark_eV": -4.7, "upper_mark_eV": -1.6}, "O 2p": {"electrons_per_atom": 5.1, "centre_eV": -2.13, "lower_mark_eV": -4.5, "upper_mark_eV": -0.5}}, "shares_within_0.3_eV_of_the_valence_band_top_percent": {"O 2p": 96, "Sr 4d": 2, "the rest": 1}, "shares_within_0.3_eV_of_the_conduction_band_bottom_percent": {"Mn 3d": 55, "O 2p": 27, "Hf 5d": 7, "the rest": 11}, "shares_of_the_highest_filled_state_percent": {"O 2p": 98, "Sr 4d": 1, "the rest": 1}, "shares_of_the_lowest_empty_state_percent": {"Mn 3d": 57, "O 2p": 22, "Hf 5d": 11, "the rest": 10}}, "ground_state": {"method": "r²SCAN+U", "program": "our DFT code", "energy_above_hull_meV_per_atom": 0, "magnetic_order": "antiferromagnetic"}, "notes_on_the_results": {"notes": ["The remaining notes are on the crystal's structure and ground state.", "In rougher runs, whose k-points may differ, another magnetic order lies only 0.4 meV per Mn above the one that is given, and has a gap in r²SCAN+U that is about 0.4 eV wider."]}, "run_times": {"this_property": ["Our DFT code, r²SCAN+U single point with density of states, 2 runs (20 atoms, 100 k-points, 700-point k-mesh for the density of states, spin-polarised): 2.6 to 3.0 min each on 16 vCPUs (AMD EPYC).", "Of these, the runs added for the analysis of the shells (methods run: r²SCAN+U) used 48 vCPU-minutes.", "Of these, the runs added for the analysis of the band edges (methods run: r²SCAN+U) used 42 vCPU-minutes.", "A calculation may also rest on runs that weren't added for it."]}}